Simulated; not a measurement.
{"material": "amorphous Si₀.₆Zr₀.₄O₁.₇₁N₀.₁₉ on 4H-SiC", "family": "amorphous insulators on GaN and silicon carbide", "design": {"channel": "4H-SiC", "host": "Si", "guest": "Zr", "share": 0.4, "nitrogen": 0.1}, "what": "one cell of amorphous Si₀.₆Zr₀.₄O₁.₇₁N₀.₁₉", "formula": "Zr15N8O64Si23", "method": "Quenched from the melt with the learned potential PET-MAD, which also gave the vibrations, and relaxed with its cell in r²SCAN (our DFT code). The gap with vibrations is from one snapshot, so its difference from the gap at rest is noisy. A gap is at Γ. It passes over one filled level for every 20 anions, and up to as many empty ones that are spread over fewer than ten atoms. The optical permittivity is from r²SCAN in VASP.", "check_against_measurements": {"summary": "Barriers for holes were compared with 18 photoemission values from three groups, mostly of simple oxides on GaN. A change of insulator within one group's values was 0.63 eV off, against 1.03 eV for predicting no change, but among the metal oxides alone it was hardly better than predicting no change. Barriers for electrons failed the same check (1.6 eV off, no better than no change), and oxynitrides, the interface's own dipole and the other properties are unchecked.", "properties": {"barrier for holes": {"bar": "missed, with an error in a change of 0.63 eV, where 0.5 was allowed and predicting no change gives 1.03", "least_change_taken_as_resolved": "0.65 eV"}}, "failed": {"barrier for electrons": "an error in a change of 1.63 eV, against a bar of 0.50 and 1.60 for predicting no change"}}, "known_limit": "Against 12 measured cases on GaN and SiC, ten of this method's conduction edges were within about 0.8 eV, as often high as low. MgO's was about 3 eV too low, and that of an oxide of Al and Ti 1.5 eV too high. So a change in the barrier for electrons between insulators was no better than predicting none.", "caveats": ["By our own rule, a cell is partly crystallised if its cations' strongest Bragg peak is over half a perfect crystal's. Glassy ones have 0.15 to 0.4 of it, and some lie between.", "The hybrid's gaps of these glasses can miss those of real films by about 2 eV either way. Silica's is 9.9 eV against a measured 8.9 (Afanas'ev and Stesmans, 2000), and MgO's barriers on GaN are 2.3 eV for holes and 0.1 for electrons, against a measured 1.2 and 2.8 (Supardan and colleagues, 2019)."], "quench_ps": 13.8, "partly_crystallised": false, "density_g_cm3": 3.165, "optical_permittivity_zz": 3.02, "gap_ev": {"r2scan": 4.398, "hse06": 5.427, "dielectric_dependent_pbe0": 6.925, "dielectric_dependent_pbe0_with_vibrations": 6.614}, "cations": {"Si": {"anions_around": 4.0, "median_bond_angstrom": 1.639}, "Zr": {"anions_around": 5.733, "median_bond_angstrom": 2.094}}, "largest_force_left_ev_angstrom": 0.049, "structure_from_learned_potential": {"lattice_angstrom": [[11.83, 0.0, 0.0], [0.0, 11.83, 0.0], [0.0, 0.0, 11.83]], "sites_fractional": [["O", 0.8367, 0.587, 0.2293], ["Zr", 0.1721, 0.9533, 0.3847], ["O", 0.8661, 0.8528, 0.6293], ["N", 0.7721, 0.8672, 0.3413], ["O", 0.9758, 0.5261, 0.8129], ["Zr", 0.4445, 0.3088, 0.1611], ["Zr", 0.1884, 0.4861, 0.1312], ["Zr", 0.8864, 0.9512, 0.2106], ["Si", 0.6272, 0.9919, 0.1118], ["O", 0.255, 0.6337, 0.074], ["Si", 0.3794, 0.3646, 0.9376], ["O", 0.1625, 0.8213, 0.2773], ["N", 0.9812, 0.2153, 0.93], ["O", 0.6504, 0.9256, 0.9944], ["O", 0.4297, 0.8551, 0.6104], ["O", 0.2041, 0.5528, 0.817], ["Si", 0.1527, 0.7924, 0.6214], ["O", 0.1133, 0.4189, 0.2728], ["O", 0.6689, 0.2719, 0.7184], ["O", 0.9856, 0.9522, 0.3508], ["Si", 0.6384, 0.9176, 0.3373], ["Si", 0.9176, 0.6592, 0.145], ["Si", 0.2377, 0.1204, 0.1662], ["O", 0.3411, 0.5108, 0.5118], ["O", 0.971, 0.0525, 0.101], ["O", 0.5487, 0.1019, 0.0843], ["O", 0.8161, 0.0386, 0.5176], ["Si", 0.4529, 0.9394, 0.503], ["N", 0.2253, 0.6724, 0.5971], ["O", 0.7538, 0.9842, 0.7994], ["O", 0.3325, 0.9517, 0.4381], ["Si", 0.7994, 0.3059, 0.7213], ["O", 0.2743, 0.8606, 0.9213], ["O", 0.6065, 0.2885, 0.2286], ["O", 0.8911, 0.6048, 0.0197], ["Zr", 0.6239, 0.3665, 0.3868], ["N", 0.1182, 0.4712, 0.5092], ["Si", 0.0495, 0.123, 0.0159], ["N", 0.7239, 0.2102, 0.9958], ["O", 0.2208, 0.9114, 0.6789], ["Si", 0.7546, 0.1161, 0.4209], ["O", 0.7008, 0.5182, 0.4011], ["O", 0.4377, 0.3991, 0.3275], ["O", 0.5472, 0.8882, 0.8093], ["Zr", 0.1457, 0.2647, 0.557], ["Si", 0.2502, 0.99, 0.9581], ["Si", 0.3112, 0.1753, 0.7962], ["Si", 0.6369, 0.9731, 0.8664], ["N", 0.3321, 0.4101, 0.0677], ["O", 0.8367, 0.4059, 0.635], ["O", 0.8434, 0.3519, 0.8493], ["Zr", 0.3927, 0.8693, 0.767], ["O", 0.4129, 0.2136, 0.7197], ["Si", 0.3909, 0.3876, 0.4589], ["Zr", 0.3311, 0.5602, 0.7222], ["O", 0.3424, 0.1939, 0.2091], ["O", 0.5455, 0.8714, 0.4267], ["O", 0.2897, 0.2976, 0.4831], ["O", 0.9865, 0.715, 0.3765], ["O", 0.3328, 0.0506, 0.8585], ["O", 0.174, 0.0741, 0.2742], ["O", 0.6449, 0.053, 0.3674], ["O", 0.9301, 0.4846, 0.4086], ["Zr", 0.8615, 0.0306, 0.6822], ["Si", 0.816, 0.4971, 0.3291], ["O", 0.5746, 0.0966, 0.8642], ["N", 0.5102, 0.3536, 0.5267], ["O", 0.6931, 0.2287, 0.477], ["O", 0.2019, 0.1454, 0.7143], ["O", 0.8747, 0.1964, 0.6933], ["Zr", 0.5477, 0.213, 0.6149], ["O", 0.404, 0.4517, 0.8319], ["Si", 0.948, 0.6356, 0.8992], ["Zr", 0.2219, 0.6898, 0.9284], ["O", 0.0586, 0.7701, 0.7193], ["O", 0.1393, 0.0827, 0.5302], ["Zr", 0.9753, 0.4928, 0.6265], ["O", 0.0949, 0.4461, 0.004], ["O", 0.9162, 0.6474, 0.6067], ["O", 0.0598, 0.7044, 0.9357], ["O", 0.1982, 0.6236, 0.361], ["Zr", 0.0499, 0.3665, 0.868], ["O", 0.3669, 0.7034, 0.8016], ["O", 0.2891, 0.0195, 0.084], ["Si", 0.216, 0.5773, 0.4901], ["O", 0.273, 0.2789, 0.8799], ["Zr", 0.9005, 0.8434, 0.4484], ["O", 0.8702, 0.7178, 0.8193], ["O", 0.8745, 0.3253, 0.0882], ["O", 0.7898, 0.3675, 0.2927], ["O", 0.1231, 0.0328, 0.9368], ["O", 0.032, 0.2851, 0.4392], ["Si", 0.8476, 0.2691, 0.9647], ["Si", 0.0996, 0.7042, 0.3015], ["Zr", 0.7679, 0.2314, 0.1815], ["Si", 0.0499, 0.4141, 0.3916], ["O", 0.0924, 0.8554, 0.5173], ["Si", 0.1441, 0.0294, 0.6574], ["O", 0.0527, 0.6347, 0.1865], ["O", 0.839, 0.1442, 0.3173], ["O", 0.5004, 0.0587, 0.5554], ["O", 0.5806, 0.91, 0.2101], ["O", 0.9023, 0.7945, 0.145], ["O", 0.0239, 0.009, 0.7119], ["Si", 0.9236, 0.7496, 0.6975], ["O", 0.1489, 0.1902, 0.0872], ["N", 0.49, 0.286, 0.9825], ["Si", 0.5865, 0.1827, 0.9724], ["O", 0.7476, 0.0418, 0.1546], ["O", 0.0801, 0.3533, 0.6974]]}, "structure_after_r2scan": {"lattice_angstrom": [[11.877, 0.135, 0.065], [0.135, 11.827, -0.117], [0.065, -0.117, 11.77]], "sites_fractional": [["O", 0.8381, 0.5868, 0.232], ["Zr", 0.173, 0.9528, 0.3835], ["O", 0.8681, 0.8518, 0.6293], ["N", 0.7734, 0.8714, 0.3383], ["O", 0.9774, 0.5241, 0.8141], ["Zr", 0.4495, 0.2993, 0.158], ["Zr", 0.1928, 0.4858, 0.1313], ["Zr", 0.8869, 0.9538, 0.2099], ["Si", 0.6246, 0.9952, 0.1122], ["O", 0.2552, 0.6317, 0.0705], ["Si", 0.3801, 0.3644, 0.9364], ["O", 0.1632, 0.818, 0.2776], ["N", 0.9823, 0.2171, 0.9268], ["O", 0.6458, 0.9248, 0.9948], ["O", 0.4288, 0.8605, 0.6089], ["O", 0.2044, 0.5557, 0.8093], ["Si", 0.1525, 0.7942, 0.6211], ["O", 0.1149, 0.417, 0.2707], ["O", 0.6587, 0.2897, 0.7243], ["O", 0.986, 0.9523, 0.3487], ["Si", 0.6386, 0.9216, 0.3371], ["Si", 0.9182, 0.6582, 0.1471], ["Si", 0.2352, 0.123, 0.1686], ["O", 0.3382, 0.5072, 0.5122], ["O", 0.9632, 0.0644, 0.1021], ["O", 0.5486, 0.1082, 0.0825], ["O", 0.8161, 0.0366, 0.5186], ["Si", 0.4523, 0.9436, 0.5023], ["N", 0.2274, 0.6748, 0.5943], ["O", 0.7556, 0.9719, 0.8012], ["O", 0.333, 0.9551, 0.4361], ["Si", 0.791, 0.3127, 0.7245], ["O", 0.2739, 0.8598, 0.9206], ["O", 0.6114, 0.2855, 0.2295], ["O", 0.8916, 0.6041, 0.0208], ["Zr", 0.6248, 0.3674, 0.3876], ["N", 0.1179, 0.4723, 0.5078], ["Si", 0.0472, 0.1272, 0.0172], ["N", 0.7268, 0.2082, 0.9935], ["O", 0.2196, 0.9113, 0.6809], ["Si", 0.7552, 0.1161, 0.4232], ["O", 0.6997, 0.5185, 0.4026], ["O", 0.4398, 0.3955, 0.327], ["O", 0.5472, 0.882, 0.8083], ["Zr", 0.1483, 0.261, 0.553], ["Si", 0.2491, 0.9897, 0.959], ["Si", 0.3111, 0.174, 0.7978], ["Si", 0.6362, 0.9661, 0.8647], ["N", 0.3371, 0.4065, 0.0711], ["O", 0.8355, 0.4051, 0.6356], ["O", 0.8399, 0.3563, 0.8512], ["Zr", 0.3927, 0.8659, 0.7668], ["O", 0.4126, 0.2119, 0.7217], ["Si", 0.3908, 0.3839, 0.4574], ["Zr", 0.3347, 0.558, 0.7168], ["O", 0.3388, 0.1962, 0.2104], ["O", 0.5472, 0.8738, 0.4259], ["O", 0.2924, 0.2935, 0.48], ["O", 0.9873, 0.7168, 0.3794], ["O", 0.3321, 0.0502, 0.8607], ["O", 0.1718, 0.0756, 0.2762], ["O", 0.6448, 0.0566, 0.3704], ["O", 0.9294, 0.4831, 0.4088], ["Zr", 0.8593, 0.0293, 0.6858], ["Si", 0.8161, 0.4961, 0.3302], ["O", 0.5783, 0.093, 0.8594], ["N", 0.509, 0.353, 0.5273], ["O", 0.6956, 0.2311, 0.481], ["O", 0.2034, 0.1437, 0.7161], ["O", 0.8555, 0.1937, 0.6987], ["Zr", 0.5482, 0.2159, 0.6179], ["O", 0.4014, 0.4496, 0.8303], ["Si", 0.9495, 0.6355, 0.9005], ["Zr", 0.2219, 0.6891, 0.9264], ["O", 0.0586, 0.7735, 0.7199], ["O", 0.1392, 0.0809, 0.5313], ["Zr", 0.9745, 0.4886, 0.627], ["O", 0.1024, 0.4447, 0.0021], ["O", 0.9205, 0.6442, 0.6104], ["O", 0.0597, 0.7027, 0.9379], ["O", 0.1979, 0.6199, 0.3588], ["Zr", 0.053, 0.3655, 0.8673], ["O", 0.3694, 0.7007, 0.7981], ["O", 0.2882, 0.0199, 0.0855], ["Si", 0.2141, 0.577, 0.4895], ["O", 0.2714, 0.28, 0.8818], ["Zr", 0.8995, 0.8493, 0.4478], ["O", 0.8723, 0.7191, 0.8216], ["O", 0.872, 0.3266, 0.0867], ["O", 0.7916, 0.366, 0.293], ["O", 0.1212, 0.0312, 0.9406], ["O", 0.0351, 0.2856, 0.4373], ["Si", 0.8475, 0.2703, 0.9615], ["Si", 0.0996, 0.7028, 0.302], ["Zr", 0.7733, 0.229, 0.1795], ["Si", 0.0515, 0.4143, 0.3903], ["O", 0.0938, 0.8586, 0.5175], ["Si", 0.1434, 0.0298, 0.6594], ["O", 0.0527, 0.6331, 0.1869], ["O", 0.8393, 0.1389, 0.3176], ["O", 0.5, 0.0621, 0.5545], ["O", 0.5779, 0.9166, 0.2112], ["O", 0.9043, 0.7943, 0.1463], ["O", 0.0222, 0.015, 0.7132], ["Si", 0.9256, 0.7496, 0.6991], ["O", 0.1456, 0.1919, 0.0901], ["N", 0.4917, 0.2847, 0.9766], ["Si", 0.591, 0.1825, 0.9666], ["O", 0.7448, 0.0413, 0.1538], ["O", 0.0801, 0.3484, 0.6942]]}, "run_times": ["r²SCAN and HSE06 on the channel's crystal in our DFT code (8 atoms): 8 s on 16 vCPUs (Intel Xeon).", "melt, quench and vibrations of the glass with PET-MAD, 6 runs (110 atoms): 1,999 to 2,077 s each on 4 vCPUs (AMD EPYC).", "r²SCAN relaxation of the glass in our DFT code, 6 runs (110 atoms): 209 to 580 s each on 16 vCPUs (Intel Xeon).", "levels of the glass in our DFT code, once with HSE06 and twice with dielectric-dependent PBE0, 6 runs (110 atoms): 206 to 447 s each on 16 vCPUs (AMD EPYC, Intel Xeon).", "melt and quench of the insulator on the channel with PET-MAD, 10 runs (281 atoms): 1,031 to 1,779 s each on 16 vCPUs (AMD EPYC).", "r²SCAN relaxation of the stack in our DFT code, 10 runs (377 atoms): 197 to 498 s each on 16 vCPUs (AMD EPYC, Intel Xeon)."]}